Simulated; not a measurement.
{"material": "amorphous SiO₂/largely crystalline HfO₂ with an oxide layer of 75% Sr and 25% Ta", "family": "dipole layers between amorphous silica and largely crystalline hafnia", "design": {"dopant": "Sr", "codopant": "Ta", "share": 25}, "added_cations_1e14_per_cm2": {"Sr": 5.44, "Ta": 1.81}, "method": "Learned potentials made this structure. NEP89 quenched the two films, and PET-MAD relaxed them, and then, with every mass set to 25 u, melted the middle of the stack at 5000 K, held it at 3200 K for 4.5 ps, cooled it to 1400 K in 9 ps and then to 100 K, and relaxed it. r²SCAN at 500 eV (PAW, Γ point, dipole correction) then relaxed it for up to 12 steps, towards 0.12 eV/Å. Atoms tagged 0 stayed where the potentials put them, and those tagged 2 moved as one body. The undoped stacks' and crystalline oxides' values were calculated beforehand in the DFT code, with the same PAW files. A threshold shift is the vacuum step of a blank, which is the same stack with a layer of HfO₂, less this stack's.", "check_against_measurements": "This method missed its check: for six elements, differences between mean shifts were 0.32 V off, where 0.25 was allowed and predicting no change gives 0.44. That supports a large change's direction, and not its size. The other quantities are unchecked. Measured with Sr alone, in other stacks: the most negative of five caps of unknown dose (Kirsch et al., Applied Physics Letters, 2008), whose shifts were 0.25 to 0.6 V in size (Sivasubramani et al., VLSI Symposium 2007).", "limits": "There is no silicon channel, gate metal or fixed charge, and the layer was put at the interface by hand. The potentials have no explicit long-range electrostatics. PET-MAD's energies favour large dipoles more than r²SCAN's do, so it probably exaggerates differences between layers. The slab's free faces can set its gap. The melt's height is fixed by an assumed volume for each oxide, which the added thickness mostly repeats.", "note": "This is one small glass. Its step scatters from glass to glass by 0.6 to 1.2 V, depending on the layer, so only the mean of many is a prediction. A state's shares are as the DFT code divides it among the atoms, and another division would give other shares.", "zero_of_the_shifts": "The blank only adds HfO₂ to HfO₂, which should shift nothing, yet its vacuum step lies 0.26 ± 0.05 V from that of the stack with no layer, for an unknown cause. So the zero of these shifts is unsure by about that much, and those from the blank were mostly more negative than the measured ones.", "threshold_shift_of_all_cells_V": {"mean": -0.908, "standard_error": 0.078, "cells": 128, "mean_from_the_stack_with_no_layer": -0.643}, "r2SCAN": {"vacuum_step_hafnia_less_silica_eV": -0.133, "slab_gap_eV": 3.76, "highest_filled_state_shares": {"O": 0.95, "Si": 0.0, "Hf": 0.02, "Sr": 0.02, "Ta": 0.01}, "lowest_empty_state_shares": {"O": 0.39, "Si": 0.0, "Hf": 0.18, "Sr": 0.01, "Ta": 0.42}, "threshold_shift_V": -0.783, "largest_force_left_eV_per_angstrom": 0.845, "dopants": {"Sr": {"effective_coordination_number": 5.22, "oxygen_bond_angstrom": 2.522, "share_of_its_oxygens_on_Si": 0.59, "share_of_its_oxygens_on_Hf": 0.55}, "Ta": {"effective_coordination_number": 5.52, "oxygen_bond_angstrom": 1.982, "share_of_its_oxygens_on_Si": 0.08, "share_of_its_oxygens_on_Hf": 0.85}}, "Si_O_Si_bridges": 42, "oxygens_on_one_Si": 12, "O_O_bonds": 0}, "structure_from_the_learned_potentials": {"cell_angstrom": [10.5, 10.5, 30.0], "elements": "O O O O O O O O O O Si O O Si O Si O Si Si Si O O Si O Si Si O O O O O O O O O Si Si Si Si O O O O Si Si Si Si O O O O O O Si O Si Si Si O Si Si O O O Si O O O O O O O O O Hf O O Hf O O O O Hf Hf O Hf Hf O O O O O O O Hf Hf Hf O O O Hf O O O O Hf O O O O O Hf Hf O O O O Hf O O O Hf Hf O O Hf Hf O O O Hf O Hf O O Hf Hf O Hf O Hf O O O O O O O Sr Ta Sr Sr O Ta Sr Sr O O O Sr O O O", "tags": "1111110101100110011011001100011111101000000011001010110101000101010000002122121222221111211211111221122111122212122222112121221122222111112122111111111111111111111", "positions_angstrom": [[1.418, 6.166, 12.383], [5.832, 6.976, 13.978], [10.231, 9.326, 11.616], [1.463, 0.293, 10.139], [9.83, 4.885, 11.411], [9.867, 2.105, 13.945], [4.453, 9.65, 7.123], [0.174, 9.5, 18.406], [8.537, 1.467, 6.674], [8.64, 7.207, 10.998], [2.592, 6.977, 11.689], [7.376, 3.233, 5.361], [0.946, 4.693, 7.363], [0.893, 8.576, 17.183], [5.547, 0.037, 10.834], [6.876, 3.673, 9.285], [5.668, 2.308, 6.886], [6.336, 10.43, 12.254], [0.501, 1.589, 9.849], [7.638, 4.477, 6.402], [7.522, 4.73, 10.364], [6.969, 2.136, 9.849], [7.037, 1.801, 6.146], [3.736, 7.984, 9.182], [0.582, 2.116, 12.808], [0.841, 9.31, 10.439], [4.227, 7.091, 6.775], [0.634, 2.072, 6.955], [2.06, 8.692, 7.256], [1.946, 8.271, 10.965], [2.572, 3.9, 15.716], [3.555, 6.082, 10.702], [7.699, 9.668, 11.775], [10.373, 1.962, 11.311], [10.027, 5.233, 14.041], [10.15, 5.696, 7.387], [8.826, 8.531, 12.004], [1.544, 3.213, 7.692], [5.978, 0.838, 9.534], [6.539, 0.26, 5.77], [0.088, 8.867, 9.089], [5.784, 6.479, 8.752], [7.687, 3.846, 7.9], [4.573, 2.698, 8.012], [5.134, 7.832, 12.795], [4.741, 6.958, 9.941], [0.469, 8.68, 7.507], [9.09, 5.178, 6.262], [5.584, 7.5, 11.24], [5.279, 3.87, 8.927], [6.376, 1.332, 12.962], [10.352, 9.984, 6.731], [3.013, 1.888, 17.343], [9.358, 2.229, 15.531], [9.738, 0.863, 8.861], [0.334, 5.01, 12.721], [5.798, 6.813, 7.144], [8.891, 5.717, 10.386], [4.536, 1.378, 8.968], [9.944, 0.983, 7.261], [3.575, 8.362, 7.593], [8.97, 8.233, 13.548], [6.461, 5.6, 6.316], [1.232, 3.614, 12.774], [6.073, 9.755, 6.986], [3.527, 7.572, 12.887], [9.519, 5.755, 8.88], [6.605, 8.215, 6.834], [3.15, 3.108, 7.352], [6.627, 10.364, 8.402], [1.504, 2.949, 9.28], [10.481, 7.232, 6.99], [4.71, 1.284, 22.821], [8.369, 7.426, 19.479], [1.208, 8.005, 24.211], [1.205, 9.259, 22.628], [8.086, 10.388, 18.981], [6.456, 5.421, 23.11], [7.754, 2.379, 15.321], [1.21, 6.534, 22.823], [6.456, 4.046, 24.581], [8.204, 9.261, 22.628], [9.957, 5.422, 23.111], [4.709, 2.754, 24.212], [4.86, 2.521, 18.903], [1.067, 3.521, 20.362], [9.731, 0.994, 18.496], [2.984, 5.171, 21.026], [8.207, 6.537, 22.821], [5.126, 4.236, 13.692], [9.655, 2.709, 19.831], [1.21, 4.008, 22.631], [10.047, 4.955, 20.952], [1.623, 7.669, 20.436], [3.64, 3.877, 17.319], [1.26, 9.546, 20.323], [6.524, 1.292, 19.354], [2.959, 1.606, 24.638], [2.957, 4.047, 24.589], [9.602, 3.579, 16.44], [8.245, 4.123, 20.448], [9.953, 1.608, 24.638], [2.959, 6.858, 24.639], [4.283, 7.621, 19.378], [7.62, 4.891, 18.613], [6.489, 6.688, 19.137], [6.304, 7.534, 17.406], [6.457, 9.298, 24.586], [8.208, 1.289, 22.812], [4.708, 6.536, 22.819], [6.458, 0.005, 20.994], [9.955, 0.171, 23.112], [4.747, 3.906, 20.502], [6.456, 6.855, 24.638], [9.957, 6.857, 24.637], [4.713, 9.26, 22.626], [4.704, 4.009, 22.63], [2.957, 0.172, 23.111], [1.776, 7.273, 17.751], [1.159, 1.416, 19.376], [1.206, 1.284, 22.828], [4.726, 9.23, 20.501], [4.709, 8.005, 24.21], [3.036, 10.443, 21.047], [2.958, 9.298, 24.58], [8.207, 2.755, 24.207], [7.514, 3.76, 16.886], [6.42, 5.273, 20.937], [8.207, 4.013, 22.625], [6.462, 1.604, 24.635], [8.206, 8.006, 24.212], [9.956, 4.049, 24.582], [6.46, 0.169, 23.11], [2.996, 2.64, 20.485], [6.655, 2.771, 20.677], [2.663, 6.375, 19.398], [8.149, 9.053, 20.503], [1.776, 4.505, 18.699], [1.207, 2.757, 24.215], [9.883, 0.981, 16.44], [2.958, 5.419, 23.115], [9.952, 9.299, 24.583], [9.914, 10.21, 20.923], [4.048, 6.001, 16.191], [10.246, 7.911, 16.247], [7.831, 2.145, 18.087], [1.889, 9.363, 16.173], [5.47, 9.37, 13.17], [0.709, 5.411, 16.164], [3.157, 1.176, 19.035], [4.035, 8.491, 17.015], [0.515, 9.528, 14.264], [7.29, 5.315, 15.53], [5.417, 5.384, 15.094], [7.998, 7.652, 15.653], [3.562, 2.393, 14.144], [1.663, 1.047, 13.246], [2.657, 9.844, 18.77], [5.464, 3.736, 16.41], [7.523, 3.342, 13.061], [4.489, 5.133, 18.874], [6.342, 8.055, 20.701], [4.966, 0.024, 18.903]]}, "structure_after_r2SCAN": {"cell_angstrom": [10.5, 10.5, 30.0], "elements": "O O O O O O O O O O Si O O Si O Si O Si Si Si O O Si O Si Si O O O O O O O O O Si Si Si Si O O O O Si Si Si Si O O O O O O Si O Si Si Si O Si Si O O O Si O O O O O O O O O Hf O O Hf O O O O Hf Hf O Hf Hf O O O O O O O Hf Hf Hf O O O Hf O O O O Hf O O O O O Hf Hf O O O O Hf O O O Hf Hf O O Hf Hf O O O Hf O Hf O O Hf Hf O Hf O Hf O O O O O O O Sr Ta Sr Sr O Ta Sr Sr O O O Sr O O O", "tags": "1111110101100110011011001100011111101000000011001010110101000101010000002122121222221111211211111221122111122212122222112121221122222111112122111111111111111111111", "positions_angstrom": [[1.349, 6.078, 12.269], [5.782, 6.732, 14.044], [10.252, 9.345, 11.574], [1.519, 0.254, 10.013], [9.877, 4.707, 11.262], [10.264, 1.64, 13.82], [4.453, 9.65, 7.123], [0.596, 8.69, 18.062], [8.537, 1.467, 6.674], [8.722, 7.121, 11.024], [2.557, 6.886, 11.636], [7.376, 3.233, 5.361], [0.946, 4.693, 7.363], [1.284, 7.8, 16.82], [5.596, -0.045, 10.801], [6.876, 3.673, 9.285], [5.668, 2.308, 6.886], [6.335, 10.207, 12.242], [0.541, 1.55, 9.797], [7.638, 4.477, 6.402], [7.518, 4.727, 10.345], [6.96, 2.135, 9.855], [7.037, 1.801, 6.146], [3.736, 7.984, 9.182], [0.856, 1.92, 12.644], [0.88, 9.302, 10.422], [4.227, 7.091, 6.775], [0.634, 2.072, 6.955], [2.06, 8.692, 7.256], [1.966, 8.259, 10.993], [2.783, 3.034, 15.307], [3.478, 6.015, 10.591], [7.717, 9.49, 11.812], [10.436, 1.873, 11.257], [10.026, 4.916, 13.874], [10.15, 5.696, 7.387], [8.927, 8.446, 12.014], [1.544, 3.213, 7.692], [5.978, 0.838, 9.534], [6.539, 0.26, 5.77], [0.088, 8.867, 9.089], [5.784, 6.479, 8.752], [7.687, 3.846, 7.9], [4.573, 2.698, 8.012], [5.128, 7.57, 12.823], [4.709, 6.899, 9.926], [0.469, 8.68, 7.507], [9.09, 5.178, 6.262], [5.577, 7.291, 11.253], [5.279, 3.87, 8.927], [6.352, 1.105, 12.97], [10.352, 9.984, 6.731], [3.408, 1.001, 16.903], [9.753, 1.59, 15.38], [9.738, 0.863, 8.861], [0.38, 4.814, 12.559], [5.798, 6.813, 7.144], [8.91, 5.653, 10.376], [4.536, 1.378, 8.968], [9.944, 0.983, 7.261], [3.575, 8.362, 7.593], [9.177, 8.083, 13.525], [6.461, 5.6, 6.316], [1.346, 3.483, 12.636], [6.073, 9.755, 6.986], [3.512, 7.348, 12.873], [9.519, 5.755, 8.88], [6.605, 8.215, 6.834], [3.15, 3.108, 7.352], [6.627, 10.364, 8.402], [1.504, 2.949, 9.28], [10.481, 7.232, 6.99], [5.103, 0.421, 22.352], [8.601, 6.694, 18.749], [1.601, 7.142, 23.742], [1.598, 8.396, 22.159], [8.452, 9.554, 18.524], [6.849, 4.558, 22.642], [8.151, 1.551, 15.137], [1.603, 5.67, 22.354], [6.849, 3.183, 24.112], [8.597, 8.398, 22.159], [10.35, 4.559, 22.642], [5.102, 1.89, 23.744], [5.277, 1.636, 18.483], [1.534, 2.72, 19.978], [10.153, 0.161, 18.246], [3.314, 4.289, 20.544], [8.6, 5.673, 22.352], [5.41, 4.045, 13.474], [10.127, 1.806, 19.584], [1.604, 3.145, 22.162], [10.428, 4.143, 20.476], [2.445, 6.911, 20.102], [3.845, 3.03, 16.875], [1.718, 8.699, 19.914], [6.921, 0.444, 18.94], [3.352, 0.743, 24.169], [3.35, 3.184, 24.12], [9.92, 2.976, 16.193], [8.658, 3.205, 19.992], [10.346, 0.744, 24.169], [3.352, 5.994, 24.17], [4.81, 6.784, 18.755], [7.984, 4.08, 18.24], [6.79, 5.779, 18.691], [6.466, 6.136, 16.68], [6.85, 8.434, 24.117], [8.601, 0.426, 22.343], [5.1, 5.673, 22.35], [6.826, -0.889, 20.527], [10.348, -0.692, 22.643], [5.164, 3.012, 20.071], [6.849, 5.992, 24.169], [10.35, 5.994, 24.168], [5.106, 8.397, 22.157], [5.098, 3.146, 22.161], [3.35, -0.692, 22.642], [2.136, 6.516, 17.42], [1.614, 0.576, 18.981], [1.599, 0.421, 22.359], [5.092, 8.353, 20.019], [5.102, 7.142, 23.742], [3.474, 9.647, 20.593], [3.351, 8.435, 24.111], [8.6, 1.892, 23.738], [7.77, 2.996, 16.537], [6.816, 4.436, 20.471], [8.6, 3.15, 22.156], [6.855, 0.741, 24.166], [8.6, 7.143, 23.743], [10.349, 3.186, 24.113], [6.853, -0.694, 22.641], [3.426, 1.793, 20.057], [7.029, 1.898, 20.301], [3.181, 5.53, 18.885], [8.501, 8.192, 20.001], [2.184, 3.684, 18.233], [1.6, 1.894, 23.746], [10.366, 0.327, 16.196], [3.351, 4.556, 22.646], [10.345, 8.435, 24.114], [10.297, 9.353, 20.43], [4.11, 5.146, 16.039], [10.647, 7.159, 15.897], [8.278, 1.442, 17.838], [2.254, 8.628, 15.822], [5.435, 9.139, 13.109], [1.124, 4.729, 15.822], [3.584, 0.337, 18.598], [4.394, 7.844, 16.528], [0.782, 9.333, 14.164], [7.631, 4.394, 15.002], [5.699, 4.923, 15.074], [8.513, 6.712, 15.243], [3.998, 2.044, 13.555], [2.004, 0.86, 12.807], [3.11, 8.978, 18.37], [5.739, 3.07, 16.073], [7.811, 2.979, 13.031], [4.918, 4.262, 18.497], [6.711, 7.169, 20.258], [5.405, -0.859, 18.409]]}, "run_times": ["melt and quench of 2 cells with the learned potential PET-MAD, 64 runs (163 atoms): 2,571 to 5,003 s each on 4 vCPUs (AMD EPYC, Intel Xeon).", "r²SCAN relaxation, 128 runs (163 atoms): 130 to 856 s each on 16 vCPUs (AMD EPYC, Intel Xeon).", "HSE06 single point, 4 runs (163 atoms): 419 to 709 s each on 16 vCPUs (AMD EPYC, Intel Xeon)."]}